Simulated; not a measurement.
{"formula": "La2PdAs2", "space_group": "P6_3/mmc", "property": "relaxed structure and formation energy", "method": {"name": "r²SCAN+rVV10", "program": "dft"}, "notes": ["A learned potential took the relaxation's first steps, and DFT finished it. No distortion of lower symmetry was looked for, except any that an order of spins or orbitals brings, so the crystal may be unstable against one.", "The hull is built from a list of measured and predicted phases of these elements, in the same method. Most of those were relaxed by a learned potential and then loosely by DFT, which in a few left the potential's cell as it was.", "In our tests the cohesive energies of 22 transition metals missed by 0.4 eV per atom on average, and a compound carries its elements' errors in proportion.", "The states at the Fermi level are averaged over about 0.1 eV.", "A label such as As1 counts that element's sites, in the structure's order.", "Our list of phases has no other structure of this formula, so none was compared."], "values": {"formation_energy_eV_per_atom": -1.571, "energy_above_hull_meV_per_atom": 3, "cohesive_energy_eV_per_atom": 5.38, "band_gap_eV": 0.0, "states_at_fermi_level_per_eV_per_atom": 0.13, "unenhanced_sommerfeld_coefficient_mJ_per_K2_per_mol_of_atoms": 0.3, "density_g_per_cm3": 7.06, "volume_Å3_per_atom": 25.11, "magnetic_order": "none", "dimensions_of_bonding": 3, "is_polar": false, "nearest_neighbours_Å": {"Pd–As": 2.53, "La–As": 3.1}, "neighbours": {"La": "6 As (3 at 3.10 and 3 at 3.22 Å) and 3 Pd at 3.22 Å [LaAs₆ octahedron]", "Pd": "3 As at 2.53 Å and 6 La at 3.22 Å [PdAs₃ trigonal plane]", "As1": "6 La at 3.10 Å", "As2": "3 Pd at 2.53 Å and 6 La at 3.22 Å"}, "shortest_distances_of_other_pairs_Å": {"La–La": 3.97}, "lowest_mixture_of_other_formulas": [{"formula": "LaPdAs", "space_group": "P6_3/mmc", "share_of_atoms": 0.6, "formation_energy_eV_per_atom": -1.4, "structure_is_from": "the Materials Project"}, {"formula": "LaAs", "space_group": "Fm-3m", "share_of_atoms": 0.4, "formation_energy_eV_per_atom": -1.834, "structure_is_from": "the Materials Project"}], "energy_above_that_mixture_meV_per_atom": 3}, "structure": {"cell": {"a": 4.387, "c": 15.065}, "sites": [["La", "4f", "1/3", "2/3", 0.6182], ["Pd", "2b", 0, 0, 0.25], ["As", "2a", 0, 0, 0], ["As", "2c", "1/3", "2/3", 0.25]], "relaxed_in": "r²SCAN+rVV10", "before_relaxation": {"source": "a calculated one, made by putting other elements into a structure from the Materials Project or the Crystallography Open Database and relaxing it with the learned potential PET-OMat", "space_group": "P6_3/mmc", "cell": {"a": 4.419, "c": 15.031}, "sites": [["La", "4f", "1/3", "2/3", 0.6173], ["Pd", "2b", 0, 0, 0.25], ["As", "2a", 0, 0, 0], ["As", "2c", "1/3", "2/3", 0.25]]}}, "notes_on_the_results": {"notes": ["Through its 6 As, La shares a face with 1 La, edges with 9 La and 3 Pd, and corners with 9 La (La–As–La 134 to 180°) and 3 Pd. Through its 3 As, Pd shares edges with 6 La, and corners with 6 La and 6 Pd (Pd–As–Pd 120°).", "The formation energy is relative to double hcp La, fcc Pd (ferromagnetic in r²SCAN+rVV10, unlike the real metal; the moments lower that metal by about 10 meV per Pd atom) and grey As.", "The relaxed crystal is itself among the listed phases, one from Alexandria.", "No lower state came from starting with parallel spins.", "It has no gap, as the valence and conduction bands overlap, by at least 0.23 eV."], "on_the_method": {"known_error": "On compounds with a large volume per atom in our tests, it missed measured formation enthalpies by 0.06 eV per atom and volumes by 1.7% on average. Its competing phases and elements may have used any of our builds. Put on one zero, their energies agreed within 0.13 meV per atom in nine of ten, but about one magnetic run in fifty ended in another state."}}, "run_times": {"relaxation_and_ground_state": ["r²SCAN+rVV10 single point, 5 runs (10 atoms): from 8 s (192 k-points, light settings) to 17 s (54 k-points, spin-polarised) on 4 vCPUs (AMD EPYC), summing to 67 s.", "r²SCAN+rVV10 relaxation (10 atoms, 243 k-points, 5 steps): 11 s on 16 vCPUs (AMD EPYC).", "r²SCAN+rVV10 single point with band energies, 2 runs (10 atoms, 243 k-points): 10 s (bands at 101 k-points) and 17 s (bands at 248 k-points) on 16 vCPUs (AMD EPYC).", "r²SCAN+rVV10 single point with band energies, 2 runs (10 atoms, 243 k-points): 13 s (bands at 10 k-points) and 15 s (bands at 18 k-points) on 4 vCPUs (AMD EPYC).", "Together these used 16 vCPU-minutes."]}}